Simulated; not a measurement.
{"formula": "FeCoAs", "space_group": "P-62m", "property": "surface energy and work function", "of": {"face": "(1 0 -1 0)", "termination": "Fe, with As at 0.38 Å beneath it as cut"}, "method": {"name": "r²SCAN on a slab", "program": "dft", "known_error": "In our r²SCAN tests on four faces of Fe and Ni, work functions were 0.25 to 1.0 eV too low, and Fe's mean surface energy matched measurement; other magnets' are untested."}, "notes": ["The slab was started in the crystal's magnetic order, and no other was tried at the face.", "The surface stress is rough: in our test on one face of a metal, it went from 0.8 to 1.9 N/m with the mesh and the thickness.", "The moments are sizes, for each element's outermost atoms, however deep those lie. Each is within a sphere whose radius is about 0.4 of its atom's shortest bond, so a change in that bond at the face changes the value by that alone.", "The cut breaks 18.6 Fe–As (2.56 Å), 18.6 Fe–Co (2.72 Å) and 9.3 Co–As (2.28 Å) bonds per nm², for the two new faces together.", "The slab is bare and stoichiometric. A learned potential (PET-OMat) chose its cut and starting positions, from which r²SCAN relaxed it. A reconstruction may have been missed, and no other thickness was tried.", "The remaining notes are on the crystal's structure and ground state.", "r²SCAN puts the magnetic metals Cr, Fe and Co too low in energy beside many of their compounds, so one that has been made can seem unstable, most of all where that element is among its competing phases.", "r²SCAN can give a metal moments that are too large, or that the real one lacks, and can choose the wrong order."], "structure": {"cell": {"a": 6.006, "c": 3.59}, "sites": [["Fe", "3f", 0.4054, 0, 0], ["Co", "3g", 0.7468, 0, 0.5], ["As", "1a", 0, 0, 0], ["As", "2d", "1/3", "2/3", 0.5]], "relaxed_in": "r²SCAN", "starting_structure": "a calculated one from the Open Quantum Materials Database", "slab": {"atoms": 36, "thickness_A": 10.4, "surface_cell": {"a": 6.01, "b": 7.18, "gamma": 90.0}}}, "values": {"surface_energy_J_per_m2": 1.27, "work_function_eV": 4.42, "tensile_surface_stress_averaged_over_directions_N_per_m": 0.5, "outer_atoms_move_out_from_slab_middle_A": {"Fe": -0.32}, "moment_within_spheres_of_topmost_atoms_μB": {"Fe": 2.88}, "their_moment_within_spheres_in_the_crystal_μB": {"Fe": 2.81}}, "ground_state": {"method": "r²SCAN", "program": "dft", "energy_above_hull_meV_per_atom": 201, "magnetic_order": "antiferromagnetic"}, "notes_on_the_results": {"notes": ["Relaxing forms new Fe–Fe bonds of 2.35 Å."]}, "run_times": {"this_property": ["The learned potential PET-OMat, first guess at the structure, which DFT may not use (18 atoms): 7 s on 4 vCPUs (Intel Xeon).", "The learned potential PET-OMat, screening and relaxations of candidate slabs, 3 runs (at most 96 atoms): from 60 s (1 face) to 3.2 min (6 faces) on 16 vCPUs, summing to 5.4 min.", "r²SCAN relaxation in a fixed cell, 3 runs (spin-polarised, cell with vacuum): from 1.8 min (36 atoms, 36 k-points, 7 steps) to 21 min (90 atoms, 16 k-points, 12 steps) on 16 vCPUs (AMD EPYC), summing to 27 min.", "r²SCAN single point, 6 runs (spin-polarised): from 43 s (18 atoms, 810 k-points) to 6.6 min (90 atoms, 36 k-points, cell with vacuum) on 16 vCPUs (AMD EPYC), summing to 18 min.", "Together these used 14 vCPU-hours.", "These runs were for 3 cuts of its faces together."]}}